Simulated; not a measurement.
{"material": "A free film of α (corundum, R-3c) Ga2O3 with (10-10) faces, 10 layers of cations thick, at its crystal's own lattice, bare", "series": ["A free film of Ga2O3, about 1.5 nm thick, at its crystal's own lattice, bare. What changes is the phase and its face.", "A free film of α (corundum, R-3c) Ga2O3 with (10-10) faces, at its crystal's own lattice, bare. What changes is the thickness.", "A free film of α (corundum, R-3c) Ga2O3 with (10-10) faces, 10 layers of cations thick, at its crystal's own lattice, with both faces ended alike. What changes is the ending."], "method": "Plane-wave PAW DFT in VASP 6.6.1, with static nuclei and a 600 eV cutoff, on a neutral periodic film of Ga40O60 with 14 Å of vacuum and a dipole correction. It was cut from the crystal's r²SCAN+rVV10 structure (indexed on a cell of 4.991, 4.991 and 13.437 Å at 90.0°, 90.0° and 120.0°), with a face of 4.991 × 13.437 Å at 90.0°. Energies are on a 3×1 k-mesh that is shifted off Γ. Levels are on a 4×2 one with Γ, which can miss a band's edge, and so are HSE06's energies, as differences from r²SCAN+rVV10's. One-shot HSE06 is HSE06's energy and levels on r²SCAN+rVV10's orbitals, without self-consistency. There is no vibrational energy, substrate or electrode. The learned potential PET-MAD, with an electrostatic term of ours, relaxed 839 arrangements of a face on 3 cuts of the crystal, with the inside held, and then 66 whole films. It also relaxed 10 starts made from the forms that like films take at another thickness or strain, in a smaller cell or in a like compound. With steps from PET-MAD, r²SCAN+rVV10 relaxed 4 structures, and this is the lowest that keeps the phase. The others ended +0.00, +0.02 and +0.16 eV from it. No larger cell was searched, and no other phase unless this film or a like one fell into it. Every atom was free, with no symmetry. The other functionals' values are single points on that structure and on its crystal's. By our own marks, a film keeps its phase if at most a twentieth of its middle layers' bonds break, as few are new, and as vectors they lie within 0.35 Å of the crystal's on average. A bond that moves by over 1.2 Å counts as broken.", "known_errors": ["r²SCAN+rVV10's bare surface energies, as means over Wulff shapes, against 17 measured on oxides, nearly all by calorimetry on powders: 28% off on average (our mark is 25%), and 7 are too large in size; the changes between them are 79% off (mark 50%), and 37 of 49 go the right way. This missed our marks. The measurements disagree too: monoclinic ZrO2 has 3.45 J/m² by its heat of solution (Radha et al., 2009), and 1.93 by that of adsorbing water (Drazin and Castro, 2015).", "r²SCAN+rVV10's shifts of the outer atoms, against 18 from diffraction on TiO2, Al2O3, MgO and ZnO: 64% off on average (our mark is 40%), and 12 are too large in size; 16 of 18 have the right sign. This missed our marks.", "The crystals' ionisation energies in HSE06, one-shot or self-consistent, against 9 from photoemission on oxides and GaN: 7% off on average (our mark is 10%), and 3 are too large in size; the changes between them are 71% off (mark 50%), and 24 of 27 go the right way. This missed our marks.", "A search with twice the effort, from another seed, found a lower form, by over 0.02 J/m², in 0 of 40 bare films that keep their phase. The largest gain was 0.00 J/m², or 0% of their mean surface energy.", "The records give the forms so found, but a film with no such start may have missed as much.", "In PBEsol, Quantum ESPRESSO's energies for each area differ from VASP's by 1.1% on average, in 82 of our bare films.", "On average over the 11 of our bare Ga2O3 films that had both, one-shot HSE06 differs from self-consistent HSE06 by 0.3% in the energy for each area, +0.09 eV (+1.2%) in the ionisation energy and +0.02 eV (+0.5%) in the gap."], "thickness_at_the_crystal's_density_nm": 1.44, "r²SCAN+rVV10_phase": "Of the 144 bonds that its middle has as cut, it has broken 0, and it has made 0 new. As vectors they lie 0.07 Å from the crystal's. The coordination there is 5.7. So it keeps its phase.", "energies": {"about": "The film's energy over that of its crystal, for the area of its two faces, so it's their mean.", "surface_energy_J_per_m2": {"r²SCAN+rVV10": 2.031, "r²SCAN": 1.769, "PBEsol": 1.599, "LDA": 1.861, "one-shot HSE06": 1.574, "spread_as_percent_of_the_main_value": 23}, "the_compound's_usual_phase": "β (C2/m)", "the_film's_energy_over_that_phase's_crystal_meV_per_cation": {"r²SCAN+rVV10": 423.7, "r²SCAN": 398.7, "PBEsol": 359.4, "LDA": 383.3, "one-shot HSE06": 401.9}, "its_own_crystal's_part_of_that_meV_per_cation": {"r²SCAN+rVV10": -1.3, "r²SCAN": 28.6, "PBEsol": 24.7, "LDA": -6.1, "one-shot HSE06": 72.4}}, "r²SCAN+rVV10_stress": {"about": "The film's stress beyond its crystal's, as the mean of its two faces. It's positive where a face would shrink, and x is along the cell's first axis.", "surface_stress_N_per_m": {"xx": 0.93, "yy": -0.84, "xy": -0.01}}, "levels_eV": {"the_top's_vacuum_over_the_bottom's": {"r²SCAN+rVV10": 0.0, "r²SCAN": 0.0, "PBEsol": 0.0, "LDA": 0.0}, "about_the_edges": "Against the vacuum beside each face. The film's own edges are its last filled and first empty levels, wherever in the film they lie. The crystal's edges are those of the bulk, placed by the mean potential at the middle layers' cations, so they leave out surface states and confinement.", "the_film's_own_edges": {"r²SCAN+rVV10": {"top": {"ionisation_energy": 7.28, "electron_affinity": 4.55}, "bottom": {"ionisation_energy": 7.28, "electron_affinity": 4.55}, "gap": 2.73}, "one-shot HSE06": {"top": {"ionisation_energy": 8.14, "electron_affinity": 4.24}, "bottom": {"ionisation_energy": 8.14, "electron_affinity": 4.24}, "gap": 3.9}}, "the_crystal's_edges": {"r²SCAN+rVV10": {"top": {"ionisation_energy": 7.8, "electron_affinity": 4.31}, "bottom": {"ionisation_energy": 7.8, "electron_affinity": 4.31}, "gap": 3.49}, "one-shot HSE06": {"top": {"ionisation_energy": 8.58, "electron_affinity": 4.01}, "bottom": {"ionisation_energy": 8.58, "electron_affinity": 4.01}, "gap": 4.57}}}, "r²SCAN+rVV10_structure": {"about": "Coordinations are Hoppe's effective ones, with their weighted bond lengths. An anion's charge is Bader's, with its hydrogens'. A face's anions are those down to 1.2 Å under its outer layer of cations.", "space_group_within_0.05_A": "P2_1/c", "its_cut_leaves_two_like_faces": true, "the_crystal": {"coordination": 5.7, "bond_A": 1.984, "bader_charge_e": 1.97, "anions": ["6 O on 4 cations at 2.00 Å, -1.32 e"]}, "layers_of_cations_from_the_top": {"coordination": [3.8, 5.4, 5.5, 5.6, 5.8, 5.8, 5.6, 5.5, 5.4, 3.8], "bond_A": [1.862, 1.992, 1.972, 1.985, 1.983, 1.983, 1.985, 1.972, 1.992, 1.862], "bader_charge_e": [1.85, 1.96, 1.97, 1.97, 1.98, 1.98, 1.97, 1.97, 1.96, 1.85]}, "spacings_between_them_A": [1.033, 1.669, 1.348, 1.492, 1.394, 1.491, 1.348, 1.67, 1.032], "their_changes_from_the_crystal's_percent": [-28.3, 15.9, -6.4, 3.5, -3.3, 3.5, -6.4, 15.9, -28.4], "each_face's_anions_and_any_foreign_ones_inside": {"top": ["2 O on 2 cations at 1.82 Å, -1.23 e", "4 O on 3 cations at 1.96 Å, -1.23 e", "2 O on 4 cations at 1.97 Å, -1.33 e"], "bottom": ["2 O on 2 cations at 1.82 Å, -1.23 e", "4 O on 3 cations at 1.95 Å, -1.23 e", "2 O on 4 cations at 1.96 Å, -1.33 e"]}, "cell_A": [[4.991, 0.0, 0.0], [0.0, 13.437, 0.0], [0.0, 0.0, 27.5]], "fractional_positions": {"O": "0.2977 0.5887 0.7457; 0.7021 0.0887 0.7457; 0.2142 0.9088 0.7424; 0.7855 0.4088 0.7424; 0.6305 0.7613 0.7320; 0.3692 0.2613 0.7320; 0.8163 0.9203 0.6847; 0.1834 0.4203 0.6847; 0.1848 0.7494 0.6810; 0.8149 0.2494 0.6810; 0.8191 0.5857 0.6800; 0.1807 0.0857 0.6800; 0.6419 0.7517 0.6353; 0.3579 0.2517 0.6353; 0.2925 0.5848 0.6323; 0.7072 0.0848 0.6323; 0.6659 0.4180 0.6276; 0.3339 0.9180 0.6276; 0.8470 0.5833 0.5828; 0.1527 0.0833 0.5828; 0.2075 0.4177 0.5771; 0.7923 0.9177 0.5771; 0.8568 0.2507 0.5733; 0.1430 0.7507 0.5733; 0.6598 0.4172 0.5318; 0.3399 0.9172 0.5318; 0.6926 0.7508 0.5260; 0.3072 0.2508 0.5260; 0.3501 0.5843 0.5222; 0.6497 0.0843 0.5222; 0.8501 0.2501 0.4778; 0.1496 0.7501 0.4778; 0.1925 0.0836 0.4740; 0.8072 0.5836 0.4740; 0.8397 0.9171 0.4682; 0.1600 0.4171 0.4682; 0.6430 0.0836 0.4267; 0.3566 0.5836 0.4267; 0.2922 0.9166 0.4229; 0.7074 0.4166 0.4229; 0.3469 0.2509 0.4172; 0.6526 0.7509 0.4172; 0.8338 0.9161 0.3724; 0.1658 0.4161 0.3724; 0.2071 0.7494 0.3677; 0.7924 0.2494 0.3677; 0.1418 0.0825 0.3647; 0.8577 0.5825 0.3647; 0.3189 0.2483 0.3200; 0.6806 0.7483 0.3200; 0.6847 0.0846 0.3190; 0.3148 0.5846 0.3190; 0.3162 0.9137 0.3153; 0.6833 0.4137 0.3153; 0.1304 0.0727 0.2680; 0.8691 0.5727 0.2680; 0.7141 0.9252 0.2576; 0.2853 0.4252 0.2576; 0.2018 0.7454 0.2543; 0.7976 0.2454 0.2543", "Ga": "0.0109 0.5190 0.7285; 0.9888 0.0190 0.7284; 0.0358 0.3107 0.7253; 0.9639 0.8107 0.7253; 0.4753 0.6454 0.6929; 0.5245 0.1454 0.6929; 0.4691 0.8568 0.6857; 0.5306 0.3568 0.6857; 0.9800 0.6873 0.6295; 0.0198 0.1873 0.6295; 0.0104 0.4785 0.6277; 0.9893 0.9785 0.6277; 0.4986 0.5246 0.5801; 0.5012 0.0246 0.5801; 0.4926 0.8108 0.5790; 0.5072 0.3108 0.5790; 0.0011 0.6461 0.5257; 0.9986 0.1461 0.5257; 0.0066 0.3558 0.5250; 0.9932 0.8558 0.5250; 0.5065 0.4788 0.4750; 0.4932 0.9788 0.4750; 0.4986 0.6884 0.4743; 0.5011 0.1884 0.4743; 0.9927 0.0234 0.4210; 0.0070 0.5234 0.4210; 0.0010 0.8096 0.4198; 0.9985 0.3096 0.4198; 0.5104 0.3557 0.3723; 0.4891 0.8557 0.3723; 0.4799 0.1469 0.3705; 0.5196 0.6469 0.3705; 0.9689 0.9772 0.3142; 0.0306 0.4772 0.3142; 0.0244 0.6886 0.3071; 0.9751 0.1887 0.3071; 0.4638 0.0233 0.2748; 0.5357 0.5233 0.2748; 0.4887 0.8150 0.2716; 0.5107 0.3150 0.2716"}}, "run_times": ["a crystal's r²SCAN+rVV10 relaxation in VASP, with steps from PET-MAD, 2 runs (10 atoms): 616 to 629 s each on 16 vCPUs (AMD EPYC).", "a search of the faces with the learned potential PET-MAD, 4 runs (100 atoms): 331 to 790 s each on 16 vCPUs (AMD EPYC, Intel Xeon).", "a film's r²SCAN+rVV10 relaxation in VASP, with steps from PET-MAD, 4 runs (100 atoms): 1,740 to 2,095 s each on 32 vCPUs (AMD EPYC, Intel Xeon).", "relaxations with the learned potential PET-MAD, 4 runs (100 atoms): 40 to 85 s each on 8 vCPUs (AMD EPYC).", "a film's single points in VASP, in r²SCAN+rVV10, r²SCAN, PBEsol and the LDA, with Bader's charges by critic2 (100 atoms): 2,784 s on 32 vCPUs (Intel Xeon).", "an HSE06 single point in VASP, with no result as it stopped with an error: 6,637 s on 32 vCPUs (AMD EPYC).", "a film's one-shot HSE06 single point in VASP, after one in r²SCAN+rVV10 (100 atoms): 5,734 s on 32 vCPUs (AMD EPYC).", "a crystal's single points in VASP, in r²SCAN+rVV10, r²SCAN, PBEsol and the LDA, with Bader's charges by critic2 (10 atoms): 766 s on 8 vCPUs (Intel Xeon).", "a crystal's one-shot HSE06 single point in VASP, after one in r²SCAN+rVV10, 3 runs (10 atoms): 357 to 2,073 s each on 16 vCPUs (AMD EPYC, Intel Xeon).", "a crystal's single points in VASP, in r²SCAN+rVV10, r²SCAN, PBEsol and the LDA, with Bader's charges by critic2, 2 runs (10 atoms): 281 to 400 s each on 16 vCPUs (AMD EPYC, Intel Xeon)."]}